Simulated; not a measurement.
{"formula": "HgCd3Se4", "space_group": "P-43m", "property": "point defect", "of": {"defect": "interstitial H"}, "method": {"name": "DD-RSH-CAM supercell at one k-point, with the atoms held where r²SCAN+rVV10 left them after a search in PBEsol, and corrected for its size", "program": "VASP 6.6.1, with our DFT code for the band gap and the permittivities, and pydefect 0.10.1 for the correction", "known_error": "Hydrogen's levels were 0.13 eV from measured ones on average in eight semiconductors."}, "notes": ["Charges from +1 to −1 were calculated, in a supercell of 48 atoms whose images lie 10.6 Å apart. There, at one mean-value k-point, away from Γ, VASP relaxed ten defect structures with PBEsol, and then, with r²SCAN+rVV10, the best at each charge that the defect held. A relaxation stops, often at its first step in the second functional, once it is predicted to gain under 4 meV more in the first or 8 meV in the second, and that gain is counted. One that runs out of steps may have up to 50 meV left. The size correction (after Kumagai and Oba) uses a static permittivity of 13.1.", "Only its likeliest places were calculated, so a lower one may have been missed. Only the nearest neighbours are listed, so longer bonds may be left out.", "A shallow level's depth isn't the hybrid's own, since the model takes its mass and permittivity from the study in r²SCAN.", "The remaining notes are on the crystal's structure and ground state.", "Without spin–orbit coupling, a narrow gap in r²SCAN+rVV10 of a compound of Sb, Te, Hg or Tl can be too wide as well as too narrow.", "With spin–orbit coupling a gap in r²SCAN+rVV10 is usually too narrow, so it needn't be nearer the real one than the gap without."], "structure": {"cell": {"a": 6.112}, "sites": [["Hg", "1a", 0, 0, 0], ["Cd", "3c", 0, 0.5, 0.5], ["Se", "4e", 0.2516, 0.2516, 0.2516]], "relaxed_in": "r²SCAN+rVV10", "starting_structure": "a calculated one from the Alexandria database"}, "values": {"host_band_gap_eV": 1.44, "stable_charges": [1, 0], "transition_levels": [{"charges": "+1/0", "above_valence_band_eV": 1.44, "below_conduction_band_eV": 0.0, "kind": "shallow donor"}]}, "ground_state": {"method": "r²SCAN+rVV10", "program": "our DFT code", "energy_above_hull_meV_per_atom": 9, "magnetic_order": "none"}, "notes_on_the_results": {"notes": ["VASP then ran DD-RSH-CAM on three of the defect's structures and on the perfect cell, with the atoms held. Those are the states that were stable in r²SCAN or might become so, and the hybrid hasn't tested any other charge. The valence-band top is the perfect cell's highest level, moved by r²SCAN's step from its k-point to the true top, and the gap of 1.4 eV is DD-RSH-CAM's by our DFT code. These values leave out spin–orbit coupling, which narrows the ground state's gap by 0.11 eV. DD-RSH-CAM's share of exact exchange falls from 100% at short range to 13% at long range, which is the inverse of the crystal's electronic permittivity, and is half way between at 0.4 Å.", "As the Fermi level rises through the gap, the defect's charge goes from +1 to 0. (+1/0) is shallow: no deeper state of its electron was found, and a hydrogen-like model with a calculated band mass of 0.083 free-electron masses binds it by under 0.01 eV. No negative state was found to be stable in the gap.", "Counting from the valence-band top, the study from r²SCAN+rVV10's energies, in HSE06's gap of 1.1 eV, has (+1/0) shallow, under 0.01 eV from the conduction-band bottom by a hydrogen-like model.", "At a charge of +1, it has 1 Se at 1.49 Å."]}, "run_times": {"this_property": ["Our DFT code, r²SCAN DFPT permittivity and Born charges with their ground state (8 atoms, 256 k-points, further k-points of its own for the field's response): 45 s on 16 vCPUs (Intel Xeon).", "Our DFT code, RPA@r²SCAN dielectric matrix at one q-point with its ground state (8 atoms, 4 k-points, 952 empty bands, 150 eV screening cutoff): 20 s on 16 vCPUs (Intel Xeon).", "Our DFT code, DD-RSH-CAM single point (8 atoms, 5×5×5 k-mesh): 65 s on 16 vCPUs (Intel Xeon).", "Our DFT code, r²SCAN single point, 2 runs (8 atoms): 7 s (54 k-points) and 10 s (256 k-points) on 4 vCPUs (AMD EPYC).", "Our DFT code, r²SCAN single point with band energies, 2 runs (8 atoms, 5×5×5 k-mesh): 6 s (bands at 2 k-points) and 14 s (bands at 36 k-points) on 4 vCPUs (AMD EPYC).", "Our DFT code, HSE06 single point (8 atoms, 5×5×5 k-mesh): 26 s on 16 vCPUs (AMD EPYC).", "Our DFT code, r²SCAN single point with band energies (8 atoms, 5×5×5 k-mesh, bands at 4 k-points): 6 s on 4 vCPUs (Intel Xeon 6975P-C).", "Our DFT code, r²SCAN DFPT Γ-point phonons, permittivity and Born charges with their ground state (8 atoms, 256 k-points, further k-points of its own for the field's response): 2.3 min on 4 vCPUs (AMD EPYC 9R45).", "pydefect, finite-size charge corrections, 14 runs: 2 to 6 s each on 4 vCPUs, summing to 45 s.", "Its runs, timed or not, include those on the perfect crystal, and the semilocal search for the defect's structures."]}}